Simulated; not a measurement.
{"formula": "C11H11N3O2S", "space_group": "P-1", "property": "orbital make-up of the electronic states", "method": {"name": "r²SCAN+rVV10, with Löwdin's projections of the states", "program": "our DFT code", "known_error": "In our tests on 61 crystals, our DFT code and VASP agreed within 0.05 eV on a centre and 1 point on a share nine times in ten, but another choice of orbitals often changes a share by 10 to 60% of itself, and typically moves a centre by 0.1 eV, or by 0.3 for an early metal's d and 0.7 for a metal's p."}, "notes": ["Our DFT code projects the states on free atoms' orbitals, made orthogonal by Löwdin's method, and our own script averages over energy, so counts and shares are approximate.", "A shell's centre is the mean energy of the middle 80% of its filled states, over all its element's atoms, and its marks are the means around their 10% and 90% points. Its count includes its share of the bonds, so a formally empty shell has one too.", "Energies are from the valence-band top, and states are counted down to −12 eV. A shell may have gaps between its marks, so its centre is a mean and needn't be a level. Weight in a distant band can pull a mark far out, and the centre too.", "The shares of the highest filled and the lowest empty state are means over any states that are degenerate with them. Those within 0.3 eV can differ, since a flatter band nearby can outweigh that state.", "The rest of the states lies in shells that aren't named, such as most elements' outer s, or in no orbital, as between the atoms.", "The remaining notes are on the crystal's structure and ground state.", "In a crystal of molecules, the gap in r²SCAN+rVV10 was typically 35 to 45% narrower than by G₀W₀ in our tests."], "caution": "Some of these results are doubtful; see the notes after them.", "structure": {"cell": {"a": 5.868, "b": 7.742, "c": 11.929, "alpha": 83.46, "beta": 89.91, "gamma": 90.66}, "sites": [["C", "2i", 0.0696, 0.2665, 0.3819], ["C", "2i", 0.0941, 0.419, 0.3102], ["C", "2i", 0.119, 0.7441, 0.5471], ["C", "2i", 0.221, 0.4701, 0.6177], ["C", "2i", 0.2679, 0.1595, 0.9101], ["C", "2i", 0.2961, 0.7185, 0.0491], ["C", "2i", 0.3286, 0.1952, 0.0178], ["C", "2i", 0.3511, 0.7579, 0.1562], ["C", "2i", 0.3864, 0.7026, 0.8452], ["C", "2i", 0.4287, 0.1835, 0.8241], ["C", "2i", 0.4539, 0.7423, 0.9605], ["H", "2i", 0.1875, 0.1603, 0.3812], ["H", "2i", 0.099, 0.1122, 0.8923], ["H", "2i", 0.1261, 0.6701, 0.0333], ["H", "2i", 0.1566, 0.8587, 0.4888], ["H", "2i", 0.2346, 0.4378, 0.2504], ["H", "2i", 0.2163, 0.7514, 0.8236], ["H", "2i", 0.2243, 0.7443, 0.2231], ["H", "2i", 0.2061, 0.1723, 0.0864], ["H", "2i", 0.3808, 0.5618, 0.8417], ["H", "2i", 0.5061, 0.3552, 0.5537], ["H", "2i", 0.5036, 0.7618, 0.7806], ["O", "2i", 0.1293, 0.0741, 0.687], ["O", "2i", 0.4597, 0.9489, 0.3596], ["N", "2i", 0.0502, 0.4488, 0.6916], ["N", "2i", 0.2644, 0.6133, 0.5457], ["N", "2i", 0.3716, 0.3365, 0.612], ["S", "2i", 0.3571, 0.1434, 0.6863]], "relaxed_in": "r²SCAN+rVV10", "starting_structure": "a measured one from the Crystallography Open Database"}, "values": {"filled_shells": {"C 2p": {"electrons_per_atom": 2.8, "centre_eV": -4.7, "lower_mark_eV": -9.4, "upper_mark_eV": -1.0}, "H 1s": {"electrons_per_atom": 0.7, "centre_eV": -5.61, "lower_mark_eV": -10.1, "upper_mark_eV": -2.7}, "O 2p": {"electrons_per_atom": 4.8, "centre_eV": -3.25, "lower_mark_eV": -6.7, "upper_mark_eV": -1.8}, "N 2p": {"electrons_per_atom": 3.8, "centre_eV": -4.27, "lower_mark_eV": -10.3, "upper_mark_eV": -0.4}, "S 3p": {"electrons_per_atom": 1.5, "centre_eV": -7.21, "lower_mark_eV": -10.5, "upper_mark_eV": -4.2}}, "shares_within_0.3_eV_of_the_valence_band_top_percent": {"C 2p": 50, "N 2p": 43, "O 2p": 5, "H 1s": 1, "the rest": 1}, "shares_within_0.3_eV_of_the_conduction_band_bottom_percent": {"C 2p": 62, "N 2p": 32, "H 1s": 1, "the rest": 5}, "shares_of_the_highest_filled_state_percent": {"C 2p": 53, "N 2p": 40, "O 2p": 4, "H 1s": 2, "the rest": 1}, "shares_of_the_lowest_empty_state_percent": {"C 2p": 62, "N 2p": 31, "the rest": 6}}, "ground_state": {"method": "r²SCAN+rVV10", "program": "our DFT code", "energy_above_hull_meV_per_atom": 236, "magnetic_order": "none"}, "notes_on_the_results": {"notes": ["What a shell has below the lowest energy that is counted, as in the 2s bands of N, O and F, is left out, so its count can be short. That limit may run through a band here, so the marks and centres of H 1s, N 2p and S 3p may depend on it.", "The remaining notes are on the crystal's structure and ground state.", "Its volume ends 7% smaller than in the measured structure from which it began. The calculation leaves out thermal and zero-point expansion."]}, "run_times": {"this_property": ["Our DFT code, r²SCAN+rVV10 single point with density of states (56 atoms, 60 k-points, 400-point k-mesh for the density of states): 2.9 min on 16 vCPUs (Intel Xeon)."]}}